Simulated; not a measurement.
{"formula": "C6H16N2O10Te2V2", "space_group": "P-1", "property": "refractive index and optical absorption", "method": {"name": "r²SCAN+rVV10 by independent particles, moved to HSE06's gap, without excitons, local fields, phonons or spin–orbit coupling", "program": "dft", "known_error": "In our tests on 54 crystals with direct gaps over 1.2 eV, it missed the refractive index measured below the gap by 3% on average, while Abbe numbers were about a quarter too high, and absorption near the edge was often only half the measured."}, "notes": ["Local fields would lower the index and the absorption most for light polarised perpendicular to its chains. If p, d or f levels of Te form a band edge, spin–orbit coupling mixes them, which can brighten a weak or forbidden transition, though not one that parity forbids, and can shrink the spread between polarisations.", "The onsets share the error of HSE06's gap. In our tests on 35 oxides of early transition metals to which it gave over 4 eV, HSE06's gap was always wider than the measured one, mostly an edge of absorption, by 1.0 eV on average.", "Coordinates of k are in the reciprocal axes of the conventional cell.", "The remaining notes are on the crystal's structure and ground state.", "The gap in r²SCAN+rVV10 is typically 20 to 30% too narrow, by our tests."], "values": {"refractive_index_at_long_wavelengths": 1.88, "electronic_permittivity": 3.52, "refractive_index_at_589_nm": 1.93, "refractive_index_at_589_nm_by_polarisation": {"nearly perpendicular to the ab plane": 1.85, "at 15° from a": 1.93, "at 19° from b": 2.0}, "birefringence_at_long_wavelengths": 0.122, "birefringence_at_589_nm": 0.146, "abbe_number": 25, "onset_of_direct_absorption_at_1_per_μm_eV": 4.24, "onset_above_band_gap_eV": 0.0, "onset_of_direct_absorption_at_10_per_μm_eV": 4.65, "direct_absorption_at_589_nm_per_μm": 0, "efficiency_of_an_ideal_solar_cell_0.5_μm_thick_by_direct_absorption_percent": 0.0}, "structure": {"cell": {"a": 6.69, "b": 6.973, "c": 8.59, "alpha": 70.92, "beta": 80.55, "gamma": 86.06}, "sites": [["N", "2i", 0.2131, 0.037, 0.4727], ["H", "2i", 0.0387, 0.2821, 0.3457], ["H", "2i", 0.1087, 0.9535, 0.2893], ["H", "2i", 0.1233, 0.3076, 0.5238], ["H", "2i", 0.2481, 0.6037, 0.3697], ["H", "2i", 0.2626, 0.9691, 0.5875], ["H", "2i", 0.3252, 0.6332, 0.5489], ["H", "2i", 0.3443, 0.0983, 0.3878], ["H", "2i", 0.4393, 0.7787, 0.3453], ["V", "2i", 0.1576, 0.2812, 0.935], ["C", "2i", 0.0616, 0.2033, 0.4742], ["C", "2i", 0.1368, 0.8769, 0.417], ["C", "2i", 0.2982, 0.7122, 0.4215], ["O", "2i", 0.0567, 0.7932, 0.9031], ["O", "2i", 0.067, 0.3748, 0.7625], ["O", "2i", 0.3083, 0.0722, 0.9384], ["O", "2i", 0.3054, 0.454, 0.9726], ["O", "2i", 0.4434, 0.8303, 0.7306], ["Te", "2i", 0.3345, 0.7586, 0.9498]], "relaxed_in": "r²SCAN+rVV10", "starting_structure": "a measured one from the Crystallography Open Database"}, "ground_state": {"method": "r²SCAN+rVV10", "program": "dft", "energy_above_hull_meV_per_atom": 161, "magnetic_order": "none"}, "notes_on_the_results": {"notes": ["Every transition is moved up by 0.95 eV, which makes the least direct gap 4.24 eV, as in HSE06. That is also its band gap.", "The transition across r²SCAN+rVV10's least direct gap, at the zone-boundary point k = (0.5, 0, 0), is weak: its Kane energy 2|p|²/m is 0.61 eV, as a mean over polarisations. The first transition at that point whose mean Kane energy is 1 eV or more lies 1.28 eV higher.", "Some polarisation reaches 1 per μm at 4.24 eV, and at 4.74 eV all of them do, a spread of 0.50 eV. The first polarisation lies at 13° from a and the last at 18° from c, 82° apart.", "Up to 11 eV, the mean ε₂, smoothed by 0.1 eV, has peaks of 2.5 at 4.8 eV, 4.0 at 6.8 eV and 3.9 at 8.6 eV."]}, "run_times": {"this_property": ["HSE06 single point with band energies (38 atoms, 18 k-points, bands at 6 k-points): 39 s on 16 vCPUs (AMD EPYC).", "r²SCAN+rVV10 single point with independent-particle optics, 2 runs (38 atoms, 48 k-points): 32 s (1 k-point for the optics, 64 empty bands) and 4.2 min (102 empty bands, k·p interpolation between the k-points) on 16 vCPUs (AMD EPYC).", "Together these used 87 vCPU-minutes."]}}